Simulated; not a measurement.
{"formula": "CrSi", "space_group": "P2_13", "property": "relaxed structure and ground state", "method": {"name": "vdW-DF3-opt2", "program": "VASP 6.6.1", "in_general": "The crystal is relaxed with density functional theory in VASP, a plane-wave PAW code, using vdW-DF3-opt2, a nonlocal van der Waals functional, with spin. DFT starts from a learned potential's guess (PET-MAD or PET-OMat) where that lies near the starting structure, and from the starting structure too where the guess goes far. A few collinear magnetic orders are tried wherever a moment survives, and the relaxation keeps the starting symmetry unless such an order lowers it. All this is at 0 K, for perfectly ordered crystals, without zero-point energy, spin–orbit coupling or a Hubbard U. VASP gives the energies, forces and stresses, and our own optimiser moves the atoms and the cell, with the stress corrected for the finite cutoff."}, "notes": ["This is the lowest state found from 14 collinear starts."], "structure": {"cell": {"a": 4.574}, "sites": [["Cr", "4a", 0.1124, 0.1124, 0.1124], ["Si", "4a", 0.4025, 0.4025, 0.4025]], "relaxed_in": "vdW-DF3-opt2", "starting_structure": "a measured one from the Crystallography Open Database", "before_relaxation": {"space_group": "P2_13", "cell": {"a": 4.62}, "sites": [["Cr", "4a", 0.114, 0.114, 0.114], ["Si", "4a", 0.404, 0.404, 0.404]]}}, "values": {"volume_Å3_per_atom": 11.96, "density_g_per_cm3": 5.56, "formation_energy_eV_per_atom": -0.27, "band_gap_eV": 0.0, "magnetic_order": "none"}, "measured": ["Measured at an unlisted temperature: a = 4.620 Å (Arkiv foer Kemi, Mineralogi och Geologi, A 11, 1, 1934; COD 1010034). Cells that old were often given in kX units, and so may be 0.2% too short. The relaxed volume is 3.0% smaller. In the measured cell, the relaxed fractional coordinates put every atom within 0.02 Å of its measured place."], "notes_on_the_results": {"notes": ["Relaxed CrSi: space group P2_13, 8 atoms in the primitive cell, 11.96 Å³ per atom, 5.56 g/cm³", "Neighbours: Cr has 7 Si (1 at 2.30, 3 at 2.42 and 3 at 2.54 Å) and 6 Cr at 2.81 Å. Si has 7 Cr (1 at 2.30, 3 at 2.42 and 3 at 2.54 Å). The shortest Si–Si distance is 2.82 Å.", "Formation energy: −0.270 eV per atom, from antiferromagnetic bcc Cr (space group Im-3m) and Si (space group Fd-3m).", "Magnetism: no moments.", "Band gap (vdW-DF3-opt2): none, so it is a metal. The density of states at the Fermi level, averaged over about 0.1 eV, is 1.10 per eV per atom."]}, "run_times": {"this_calculation": ["VASP, vdW-DF3-opt2 single point, 13 runs (8 atoms): from 12 s (250 k-points, light settings) to 2.9 min (250 k-points, spin-polarised, light settings) on 16 vCPUs (AMD EPYC), summing to 15 min.", "VASP, vdW-DF3-opt2 single point, 9 runs (16 atoms, spin-polarised, light settings): from 2.2 min to 5.8 min (both of those: 128 k-points) on 32 vCPUs, summing to 33 min.", "The learned potential PET-OMat, finite-difference Hessian to precondition DFT's relaxation, 4 runs (8 atoms): 8 to 11 s each on 4 vCPUs (Intel Xeon), summing to 35 s.", "VASP, vdW-DF3-opt2 relaxation, 4 runs (8 atoms, 250 k-points, spin-polarised): from 2.1 min (3 steps) to 7.4 min (5 steps) on 16 vCPUs (AMD EPYC), summing to 16 min.", "VASP, vdW-DF3-opt2 single point with band energies (8 atoms, 432 k-points, bands at 69 k-points): 62 s on 16 vCPUs (AMD EPYC).", "Together these used 26 vCPU-hours."]}}